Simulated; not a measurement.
{"formula": "La3BiTe2", "space_group": "P-3m1", "property": "optical response and colour of a metal", "method": {"name": "r²SCAN+rVV10", "program": "dft", "known_error": "In our tests on 21 metals, its reflectance near 633 nm missed the measured one by 4 percentage points in the median, but by 19 to 28 in copper, TiN and AuAl₂, and in an earlier test by 38 in VN."}, "notes": ["The spectrum is that of independent particles, without local fields or spin–orbit coupling. The free electrons' damping isn't calculated, but taken as 0.1 eV. The transitions between bands are smeared by 0.1 eV, and their lifetimes, which would smooth peaks and dips, are left out.", "A reflectance is a flat surface's at normal incidence, and the colour is that of its mirror reflection in daylight. They and ε are means over polarisations. The film is free-standing and has that mean ε, and the sunlight is AM1.5G. The sphere is far smaller than the wavelength, and a value for a range is a mean over photon energy.", "r²SCAN+rVV10 misplaces the f levels of La, so the transitions from or to them are unreliable.", "The lowest plasmon is taken as the first energy at which ε₁ rises through zero with an ε₂ under 2, or under 5 if that zero is sharp. The strongest peak of energy loss can lie far higher."], "caution": "The crystal's structure or ground state is in some doubt; see the notes after the results.", "values": {"unscreened_plasma_energy_of_free_electrons_eV": 3.71, "least_unscreened_plasma_energy_over_polarisations_eV": 3.36, "polarisation_of_plasmon_and_onset": "across c", "lowest_plasmon_eV": 1.3, "interband_onset_eV": null, "width_of_clear_window_above_plasmon_eV": 0.0, "reflectance_percent": {"450 nm": 30, "550 nm": 27, "633 nm": 28, "650 nm": 27}, "permittivity_at_633_nm": {"ε1": 5.9, "ε2": 6.3}, "interband_ε2": {"0.5 eV": 14, "0.75 eV": 3.6, "1 eV": 1.8, "1.25 eV": 1.8, "1.5 eV": 2.5, "2 eV": 6.2, "3 eV": 7.2, "5 eV": 9.4}, "colour_CIELAB": {"L*": 59, "a*": 1, "b*": -4, "C*": 4}, "sunlight_absorbed_by_an_opaque_piece_percent": 60, "daylight_through_a_10_nm_film_percent": 54, "width_of_hyperbolic_range_eV": 0.0, "absorption_of_a_small_sphere_in_water_um2_per_um3": {"400 to 700 nm": 13, "700 to 1350 nm": 17}, "mean_interband_ε2_from_800_to_2500_nm": 3.4}, "structure": {"cell": {"a": 4.616, "c": 11.252}, "sites": [["La", "1a", 0, 0, 0], ["La", "2d", "1/3", "2/3", 0.332], ["Bi", "1b", 0, 0, 0.5], ["Te", "2d", "1/3", "2/3", 0.8351]], "relaxed_in": "r²SCAN+rVV10", "starting_structure": "a calculated one from the Open Quantum Materials Database"}, "ground_state": {"method": "r²SCAN+rVV10", "program": "dft", "energy_above_hull_meV_per_atom": 5, "magnetic_order": "none"}, "notes_on_the_results": {"notes": ["The free electrons' plasma energy is 3.71 eV (3.9 across c and 3.4 along c). The plasmon is given for light polarised across c, where the crystal conducts best. With the transitions between bands, the lowest plasmon lies at 1.30 eV, where that polarisation's ε₁ rises through zero and ε₂, with the free electrons' part, is 2.4. With such a loss a zero counts only if its width is under a fifth of its energy, and this one's width is 0.23 eV, which depends on the assumed damping. By axis, the lowest plasmons are: 1.30 eV across c and none under 8 eV (a zero at 1.38 eV is too damped) along c.", "Up to 8 eV, the mean ε₂ of the transitions between bands has a local peak of 9.7 at 4.8 eV. For light polarised across c, the ε₂ of the transitions between bands is already over 1 at 0.3 eV, the lowest energy that is looked at, so no onset is given. It is over 1 at the plasmon, so no clear window, in which it would stay under 1, opens there.", "At 633 nm, depending on the polarisation, it reflects 30% across c and 25% along c, a contrast of 5 points.", "Between 0.5 and 5 eV, a small sphere of it in water absorbs with its most prominent peak at 1.16 eV, where its cross-section for each volume is 48 μm² per μm³ and ε is −3.3 + 2.2i for the polarisation that absorbs most. The sphere's plasmon needs ε₁ near −3.5 and a small ε₂.", "From 5.44 eV to 5.73 eV, ε₁ is negative for one polarisation and positive for another, and that is the widest of several such stretches. But to count as hyperbolic it has to be larger in size than ε₂ in both, and no such range is 0.05 eV wide. Within that stretch it comes nearest at 5.56 eV, where ε is −0.65 + 8.3i across c and 0.45 + 8.0i along c.", "The remaining notes are on the crystal's structure and ground state.", "Another structure of this formula, one from Alexandria in space group Cmmm, lies 5 meV per atom below the crystal."]}, "run_times": {"this_property": ["r²SCAN+rVV10 single point with independent-particle optics (6 atoms, 400 k-points, 133 bands, k·p interpolation between the k-points): 3.1 min on 4 vCPUs (Intel Xeon)."]}}